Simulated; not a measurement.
{"formula": "USi2", "space_group": "I4_1/amd", "property": "relaxed structure and ground state", "method": {"name": "vdW-DF2", "program": "VASP 6.6.1", "in_general": "The crystal is relaxed with density functional theory in VASP, a plane-wave PAW code, using vdW-DF2, a nonlocal van der Waals functional, with spin. DFT starts from a learned potential's guess (PET-MAD or PET-OMat) where that lies near the starting structure, and from the starting structure too where the guess goes far. A few collinear magnetic orders are tried wherever a moment survives, and the relaxation keeps the starting symmetry unless such an order lowers it. All this is at 0 K, for perfectly ordered crystals, without zero-point energy, spin–orbit coupling or a Hubbard U. VASP gives the energies, forces and stresses, and our own optimiser moves the atoms and the cell, with the stress corrected for the finite cutoff.", "caveats": ["The moments on uranium are the spins alone, without the orbital moment, which opposes the spin and is usually as large or larger. The real moments on uranium, and their order, may be quite different, and in many such metals they vanish.", "Spin–orbit coupling, which is left out, splits the 5f bands of uranium, and DFT can miss strong correlation in them, so the real states at the Fermi level may be quite different.", "A partly filled f shell can have several states, which VASP didn't search, so this one may not be the lowest. We haven't tested this functional against measurements on such crystals.", "Real samples usually lack some of their Si. This is the ideal structure, with none missing."]}, "notes": ["The moments on uranium are the spins alone, without the orbital moment, which opposes the spin and is usually as large or larger. The real moments on uranium, and their order, may be quite different, and in many such metals they vanish.", "Uranium has no stable isotope, so this crystal is radioactive.", "A partly filled f shell can have several states, which VASP didn't search, so this one may not be the lowest. We haven't tested this functional against measurements on such crystals."], "values": {"volume_Å3_per_atom": 19.94, "density_g_per_cm3": 8.17, "formation_energy_eV_per_atom": -0.21, "band_gap_eV": 0.0, "magnetic_order": "antiferromagnetic", "net_spin_moment_μB_per_formula_unit": 0.0, "largest_atomic_spin_moment_μB": 2.17}, "structure": {"origin_choice": 2, "cell": {"a": 4.055, "c": 14.547}, "sites": [["U", "4a", 0, 0.75, 0.125], ["Si", "8e", 0, 0.25, 0.2925]], "relaxed_in": "vdW-DF2", "starting_structure": "a calculated one from the Materials Project", "before_relaxation": {"left_out_as_compressed": true, "compared_with": "the relaxed cell, which is over 3% larger"}}, "notes_on_the_results": {"notes": ["Relaxed USi₂: space group I4_1/amd, 6 atoms in the primitive cell, 19.94 Å³ per atom, 8.17 g/cm³", "Neighbours: U has 12 Si (8 at 3.11 and 4 at 3.17 Å). Si has 3 Si (2 at 2.38 and 1 at 2.40 Å) and 6 U (4 at 3.11 and 2 at 3.17 Å).", "Formation energy: −0.210 eV per atom, from α-U (space group Cmcm) and Si (space group Fd-3m).", "Magnetism: antiferromagnetic, with no net moment. Spins are parallel out to 4.06 Å, and opposed in all of the U–U pairs at 4.16 Å and in none at 5.74 Å. The spins form alternating (001) layers, 3.6 Å apart. The moments within atomic spheres, whose radii are about 0.4 of each atom's shortest bond and so grow with it, are U ±2.17 μB.", "This is the lowest state found from eight collinear starts. On the structure relaxed from parallel spins, rougher runs with fewer k-points give the states these energies in meV per U, by the share of U–U pairs that are opposed: this order (none at 4.05 Å, all at 4.23 Å and none at 5.72 Å), −5.3; half at 4.05 Å, 3/4 at 4.23 Å and half at 5.72 Å, −4.2; parallel, 0; none at 4.05 Å, half at 4.23 Å and none at 5.72 Å, +13.9; all at 4.05 Å, half at 4.23 Å and none at 5.72 Å, +20. With each relaxed and with the full k-points, this state lies 17.6 meV per U below parallel spins. The list leaves out further states, from +21 up.", "This order ends lower than in the list, after a relaxation that strains the crystal by up to 2.3%.", "Band gap (vdW-DF2): none, so it is a metal. The density of states at the Fermi level, averaged over about 0.1 eV, is 1.29 per eV per atom. Spin–orbit coupling, which is left out, splits the 5f bands of uranium, and DFT can miss strong correlation in them, so the real states at the Fermi level may be quite different."]}, "run_times": {"this_calculation": ["VASP, vdW-DF2 single point, 15 runs: from 26 s (6 atoms, 243 k-points, light settings) to 11 min (12 atoms, 256 k-points, spin-polarised) on 16 vCPUs, summing to 40 min.", "VASP, vdW-DF2 single point, 2 runs (24 atoms, spin-polarised): 13 min (108 k-points, light settings) and 18 min (128 k-points) on 32 vCPUs.", "The learned potential PET-OMat, finite-difference Hessian to precondition DFT's relaxation, 9 runs: from 9 s (6 atoms) to 13 s (12 atoms) on 4 vCPUs (AMD EPYC), summing to 1.8 min.", "VASP, vdW-DF2 relaxation, 7 runs (spin-polarised): from 2.9 min (6 atoms, 243 k-points, 4 steps) to 41 min (12 atoms, 96 k-points, 7 steps) on 16 vCPUs, summing to 2.0 h.", "VASP, vdW-DF2 relaxation, 2 runs (24 atoms, spin-polarised): 46 min (50 k-points, 5 steps) and 59 min (128 k-points, 3 steps) on 32 vCPUs (AMD EPYC).", "VASP, vdW-DF2 single point with band energies (6 atoms, 512 k-points, bands at 111 k-points, spin-polarised): 3.3 min on 16 vCPUs (AMD EPYC).", "Together these used 116 vCPU-hours."]}}